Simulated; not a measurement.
{"formula": "Ra3Sc2UO9", "space_group": "P-3m1", "property": "spin–orbit splittings at the band edges", "method": {"name": "r²SCAN with spin–orbit coupling", "program": "dft", "known_error": "In our tests on 11 semiconductors with no atom heavier than tellurium, r²SCAN's split-off energies were typically 5% under the measured ones (in Carrier and Wei, arXiv:cond-mat/0403409), while its gaps are usually too narrow, and its spin splittings have had only one test against measurement (Sakano et al., arXiv:1205.3005)."}, "notes": ["The bands, and so the gap, were made self-consistent with spin–orbit coupling, with no atom moved.", "The crystal has an inversion, which with time reversal keeps every level twofold, so no band's spins are split.", "The remaining notes are on the crystal's structure and ground state.", "Nearly all the compounds of Ra from which the hull is built are copies of like elements' compounds, so a missing competing phase is likelier than usual.", "Where empty 5f levels set the gap, that in r²SCAN can be far narrower than a hybrid functional's, and we haven't tested it against measurement.", "With spin–orbit coupling a gap in r²SCAN is usually too narrow, so it needn't be nearer the real one than the gap without."], "values": {"r²SCAN_gap_without_the_coupling_eV": 1.93, "r²SCAN_gap_with_the_coupling_eV": 1.8, "valence_top_at": "L", "conduction_bottom_at": "A", "valence_spin_splitting_meV": 0, "valence_spin_splitting_coefficient_α_eV_Å": 0, "conduction_spin_splitting_meV": 0, "conduction_spin_splitting_coefficient_α_eV_Å": 0}, "structure": {"cell": {"a": 6.012, "c": 7.411}, "sites": [["Ra", "1a", 0, 0, 0], ["Ra", "2d", "1/3", "2/3", 0.3207], ["Sc", "2d", "1/3", "2/3", 0.8511], ["U", "1b", 0, 0, 0.5], ["O", "3e", 0.5, 0, 0], ["O", "6i", 0.1639, 0.8361, 0.6629]], "relaxed_in": "r²SCAN", "starting_structure": "a guess, made by putting other elements into another crystal's structure, with its cell estimated from like compounds, by learned potentials and a fit to DFT's volumes"}, "ground_state": {"method": "r²SCAN", "program": "dft", "energy_above_hull_meV_per_atom": 0, "magnetic_order": "none"}, "notes_on_the_results": {"notes": ["Without the coupling, neither edge is a threefold level that lies clear of the other bands, so no split-off energy is given."]}, "run_times": {"this_property": ["r²SCAN+SOC single point with band energies (15 atoms, 36 k-points, with a search for the band edges over many further k-points): 90 s on 16 vCPUs (AMD EPYC)."]}}